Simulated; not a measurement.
{"formula": "Cs2AgAl3F12", "space_group": "R-3m", "property": "electric field gradients and quadrupole couplings", "method": {"name": "r²SCAN", "program": "dft", "known_error": "In our tests on 74 crystals, 83 quadrupole couplings of various elements lay typically 10% from the measured ones, and within 25% four times in five, though small ones can be far off."}, "notes": ["The gradients are for atoms at rest. Vzz is the tensor's principal value of largest size. A coupling is the size of eQVzz/h, for the isotope's tabulated quadrupole moment Q (Stone, IAEA, INDC(NDS)-0833, 2021). A site's number counts its element's sites in the structure's order.", "The remaining notes are on the crystal's structure and ground state.", "r²SCAN puts Cu's and Ag's filled d levels too high, so such a compound's gap is typically 1 to 2 eV too narrow, and can close."], "structure": {"cell": {"a": 7.039, "c": 18.521}, "sites": [["Cs", "6c", 0, 0, 0.382], ["Ag", "3a", 0, 0, 0], ["Al", "9d", 0.5, 0, 0.5], ["F", "18h", 0.1248, 0.8752, 0.1648], ["F", "18h", 0.1632, 0.8368, 0.7382]], "relaxed_in": "r²SCAN", "starting_structure": "a calculated one from the Alexandria database"}, "values": {"sites": {"Cs": {"Vzz_1e21_V_per_m2": -3.29, "asymmetry": 0.0, "isotope": "133Cs", "quadrupole_coupling_size_MHz": 0.273, "highest_NQR_line_MHz": 0.059}, "Ag": {"Vzz_1e21_V_per_m2": 1.75, "asymmetry": 0.0}, "Al": {"Vzz_1e21_V_per_m2": -2.67, "asymmetry": 0.04, "Vzz_axis": "along c (towards a neighbouring F)", "isotope": "27Al", "quadrupole_coupling_size_MHz": 9.47, "highest_NQR_line_MHz": 2.84}, "F1": {"Vzz_1e21_V_per_m2": 10.1, "asymmetry": 0.36}, "F2": {"Vzz_1e21_V_per_m2": 6.56, "asymmetry": 0.28}}}, "ground_state": {"method": "r²SCAN", "program": "dft", "energy_above_hull_meV_per_atom": 0, "magnetic_order": "none"}, "notes_on_the_results": {"notes": ["Among the atoms of Al, Vzz lies along 3 different directions.", "By Löwdin's projections, Al's p orbital along the axis of Vzz holds 0.37 electrons, and the two across it 0.36 each on average. These counts move charge from anions to cations, so they compare only between sites with like neighbours, and to about 0.03 electron. In our tests an imbalance of under 0.2 electron followed the gradient poorly."]}, "run_times": {"this_property": ["r²SCAN single point with electric field gradients (18 atoms, 162 k-points): 19 s on 4 vCPUs (Intel Xeon).", "r²SCAN single point (18 atoms, 162 k-points): 18 s on 4 vCPUs (Intel Xeon).", "Together these used 2.5 vCPU-minutes."]}}